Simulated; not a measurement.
{"formula": "YSc2N3", "space_group": "P-3m1", "property": "point defect", "of": {"defect": "Mg on Y's site"}, "method": {"name": "DD-RSH-CAM supercell at one k-point, with the atoms held where r²SCAN left them after a search in PBEsol, and corrected for its size", "program": "VASP 6.6.1, with our DFT code for the band gap and the permittivities, and pydefect 0.10.1 for the correction", "known_error": "Four deep acceptors' levels were 0.4 to 1.2 eV deeper than measured."}, "notes": ["Charges from +1 to −1 were calculated, in a supercell of 54 atoms whose images lie 9.8 Å apart. There, at one mean-value k-point, away from Γ, VASP relaxed nine defect structures with PBEsol, and then, with r²SCAN, the best at each charge that the defect held. A relaxation stops, often at its first step in the second functional, once it is predicted to gain under 4 meV more in the first or 8 meV in the second, and that gain is counted. One that runs out of steps may have up to 50 meV left. The size correction (after Kumagai and Oba) uses a static permittivity of 59.", "Only the nearest neighbours are listed, so longer bonds may be left out.", "A shallow level's depth isn't the hybrid's own, since the model takes its mass and permittivity from the study in r²SCAN."], "caution": "Some of these results are doubtful; see the notes after them.", "structure": {"cell": {"a": 3.278, "c": 8.029}, "sites": [["Y", "1a", 0, 0, 0], ["Sc", "2d", "1/3", "2/3", 0.3404], ["N", "1b", 0, 0, 0.5], ["N", "2d", "1/3", "2/3", 0.8198]], "relaxed_in": "r²SCAN", "starting_structure": "a calculated one from the Open Quantum Materials Database"}, "values": {"host_band_gap_eV": 0.92, "stable_charges": [0, -1], "transition_levels": [{"charges": "0/-1", "above_valence_band_eV": 0.0, "below_conduction_band_eV": 0.92, "kind": "shallow acceptor"}]}, "ground_state": {"method": "r²SCAN", "program": "our DFT code", "energy_above_hull_meV_per_atom": 54, "magnetic_order": "none"}, "notes_on_the_results": {"notes": ["VASP then ran DD-RSH-CAM on two of the defect's structures and on the perfect cell, with the atoms held. Those are the states that were stable in r²SCAN or might become so, and the hybrid hasn't tested any other charge. The valence-band top is the perfect cell's highest level, moved by r²SCAN's step from its k-point to the true top, and the gap of 0.9 eV is DD-RSH-CAM's by our DFT code. DD-RSH-CAM's share of exact exchange falls from 100% at short range to 10% at long range, which is the inverse of the crystal's electronic permittivity, and is half way between at 0.3 Å.", "As the Fermi level rises through the gap, the defect's charge goes from 0 to −1. (0/−1) is shallow: no deeper state of its hole was found, and a hydrogen-like model with a calculated band mass of 0.42 free-electron masses binds it by under 0.01 eV. No positive state was found to be stable in the gap.", "Counting from the valence-band top, the study from r²SCAN's energies, in HSE06's gap of 0.9 eV, has (0/−1) shallow, under 0.01 eV from the valence-band top by a hydrogen-like model.", "At a charge of −1, it has 6 N at 2.37 to 2.39 Å, where Y had 6 N at 2.38 Å.", "In DD-RSH-CAM some of the charge is in a band at a charge of 0, so that state is left out.", "These further numbers aren't settled. A state at a charge of 0 isn't counted, since some of the charge is in a band. If it is counted, then by DD-RSH-CAM's own states, at 0 and −1, (0/−1) lies 0.11 eV inside the valence band. The energy of so spread a hole depends on the cell. At its one k-point, the perfect crystal's highest filled level lies 0.44 eV below the valence-band top, and the hole gains up to 0.21 eV by exchange with itself.", "The remaining notes are on the crystal's structure and ground state.", "In r²SCAN, a gap as narrow as this crystal's is often half the real one, or less."]}, "run_times": {"this_property": ["Our DFT code, r²SCAN DFPT permittivity and Born charges with their ground state (6 atoms, 400 k-points, 1,176-point k-mesh for the density and further k-points of its own for the field's response): 17 s on 16 vCPUs (AMD EPYC).", "Our DFT code, RPA@r²SCAN dielectric matrix at one q-point with its ground state (6 atoms, 9 k-points, 671 empty bands, 150 eV screening cutoff): 7 s on 4 vCPUs (AMD EPYC).", "Our DFT code, DD-RSH-CAM single point (6 atoms, 243 k-points): 18 s on 16 vCPUs (AMD EPYC).", "Our DFT code, DD-RSH-CAM's screened stand-in single point with band energies (6 atoms, 243 k-points, bands at 1 k-point): 28 s on 16 vCPUs (AMD EPYC).", "Our DFT code, r²SCAN single point (6 atoms, 144 k-points): 7 s on 4 vCPUs (Intel Xeon Platinum 8488C).", "Our DFT code, HSE06 single point with band energies (6 atoms, 243 k-points, bands at 1 k-point): 19 s on 16 vCPUs (AMD EPYC).", "Our DFT code, r²SCAN single point with band energies (6 atoms, 243 k-points, bands at 4 k-points): 4 s on 4 vCPUs (Intel Xeon 6975P-C).", "Our DFT code, r²SCAN DFPT Γ-point phonons, permittivity and Born charges with their ground state (6 atoms, 400 k-points, 1,176-point k-mesh for the density and further k-points of its own for the field's response): 26 s on 16 vCPUs (AMD EPYC).", "pydefect, finite-size charge corrections, 9 runs: 2 to 4 s each on 4 vCPUs, summing to 24 s.", "Its runs, timed or not, include those on the perfect crystal, and the semilocal search for the defect's structures."]}}